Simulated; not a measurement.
{"subject": "A step of wet etching: the Ge–Ge bond of GeH(OH)₂–GeH₃, attacked in water by H₂O₂ with HF, as an oxidant, with 3 further water molecules", "context": "The cluster is a free molecule that stands for one site of germanium, with no lattice to hold it. The etchant is met in mixtures of HF and H₂O₂. Clusters and etchants are crossed systematically, so this needn't be a workable etch, and one step's rate isn't a film's etch rate.", "cluster_smiles": "[OH][GeH:1]([OH])[GeH3:2]", "etchant_smiles": "[OH:3][OH:4].F", "numbered_atoms": "1 is the centre, 2 leaves it, and 3 or an atom like it attacks, and parts from 4. Protons on N, O, S and halogens are free to move, so the names are of the starting forms.", "total_charge": 0, "method": {"search": "A learned potential (OrbMol-v2), with a correction for the solvent that we fitted to DFT, searched at random for the complexes, intermediates and saddles, with protons passing directly or by way of the other molecules. It kept only paths on which the named etchant breaks the named bond, though a water may bind the centre too, and which leave the cluster's other bonds whole. So an attack by another of the molecules, on another bond or on a capping group may be faster. Most of that search ran on a quicker network that we taught to copy the potential, which then refined the lowest. All structures are closed shells, so no path by way of radicals, or of the solid's own electrons and holes, was searched.", "structures_and_vibrations": "B3LYP-D4 in PySCF, in a C-PCM continuum of water with SMD's radii (but at least 2 Å for metals), then converged the lowest candidates, followed each saddle downhill to both its ends by relaxations in short steps, and gave the vibrations, by differences of its forces. Its basis is def2-SVP on H to F, and def2-TZVP on heavier atoms without the main groups' f functions, with diffuse functions on N, chalcogens and halogens. Every structure, vibration and energy here is from DFT or beyond. ", "energies": "Final energies are single points by PySCF, in the def2-TZVPD basis with density fitting, in SMD's continuum of water at 25 °C, with SMD18's radii for Br and I and at least 2 Å for each metal. Elements past Kr have def2's scalar-relativistic core potentials, and there is no other relativity, no spin–orbit coupling and no counterpoise correction. The second continuum is C-PCM, with 1.2 times the van der Waals radii (1.32 Å for H, and at least 2.4 Å for metals) and no surface tensions. The values in a vacuum are on the same structures. There most ions with two or more negative charges don't bind their last electrons, which only the basis holds in. CCSD(T) is a composite estimate of its basis limit in a vacuum, with ωB97M-V's solvation energy added: Hartree–Fock in quadruple zeta, MP2's correlation extrapolated from triple and quadruple zeta (both by PySCF), and Psi4's DLPNO-CCSD(T) less its local MP2 in triple zeta, with its normal cut-offs, but for a tight one on pairs and looser ones on triples. The bases are jun-cc-pV(n+d)Z for H, B to F and Al to Cl, cc-pwCVnZ for the d block, and aug-cc-pwCVnZ less its highest diffuse shell for the heavier p block, with core potentials from Cu on. The d block's outer cores and the heavier p block's d shells are correlated, and other cores are frozen. On 14 small reactions of ours, the local approximation was 0.014 eV (0.6% of their mean size) from canonical CCSD(T) on average, and at most 0.04 eV (3%), and bound every complex a little too weakly.", "charges_and_bond_orders": "Charges, Wiberg's bond orders (both in intrinsic atomic orbitals) and frontier levels are ωB97M-V's in SMD. Atoms are numbered by their lines in that point's own structure, and angles are in degrees.", "free_energies": "A free energy adds to each method's energy the zero-point and thermal terms of a rigid rotor and harmonic oscillator, with Grimme's free-rotor entropy for soft modes, at 1 mol/L. Each state is the lowest arrangement that was found for it, with no symmetry number or entropy of conformers, so values are for one bond. Changes of conformer and of hydrogen bonds, the moves of protons away from an intermediate's centre or within the reactants' and products' complexes, and a metal's uptake of water are all taken to be fast.", "barriers_and_rates": "The barrier is the largest rise in free energy along the path, from the separate reactants, their complex, or any intermediate that is reached before that rise's top. B3LYP-D4, with estimated thermal terms, judges which minima off the path are so reached. But where such a minimum seemed deep enough to raise the barrier, and its way in lay within about 30 kJ/mol of that top, ωB97M-V at 25 °C settles it for all methods. Every method's barrier is along the path that is lowest by ωB97M-V, which needn't be its own lowest. Rates are Eyring's, with no tunnelling or recrossing. The continuum is that of pure water at 25 °C at every temperature, which is a rough stand-in for a hot or concentrated bath, and its own entropy is counted in the energy. Bringing molecules together costs a gas's entropy here, so a barrier from the separate reactants probably grows too fast with temperature, by roughly 15 kJ/mol in 100 K, and these rates give no reliable activation energy."}, "known_errors": "These calculations missed their check against measurements, in every method. On 31 measured rates of molecules in water, ωB97M-V's barriers are 13 kJ/mol (17%) off on average, which is over a hundredfold in rate. It orders 49 of 53 clearly different pairs of molecules' rates rightly, but its differences are about as far off as the measured ones are large. Against 19 etch rates of Si, Ge and their compounds, each taken as one site's barrier, it's 27 kJ/mol (30%) off, and orders only 16 of 21 clear pairs rightly, so it doesn't predict selectivities. Its 22 activation energies are 30 kJ/mol (51%) too low on average. No molecule tested an oxidation, fluoride's attack on Si, or any bond of Si or Ge but Si–O, and nothing tested HfO₂, ZrO₂, a low-k film or any III–V compound but AlN. For bonds of Ge, ωB97M-V rightly makes SiGe slower than Si in TMAH, but with a barrier 40 kJ/mol (46%) too high. That of Ge in H₂O₂ is 57 (83%) too high, which wrongly makes it slower than Si there, though it really etches far faster. In our oxidations by peroxides, ωB97M-V is on average 14 kJ/mol (about 12% of the barrier) above CCSD(T) at 100 highest saddles whose O–O is over 1.7 Å, by up to 49, but on average level with it at 292 shorter ones. So a barrier with a long O–O is probably too high, and its choice between two mechanisms with unlike O–O lengths is unreliable. The products' complex is the lowest oxidised form that was found, which may lie further steps beyond the last saddle. In our own tests, three new searches in place of the one, with an earlier and less thorough way of following them up, moved 102 barriers by 4 kJ/mol (6%) on average, 13 of them by over 10, and by at most 26. Converging and vibrating the structures again in a triple-zeta basis on every atom moved 21 smaller cases' barriers by 1.2 kJ/mol (1.4%) on average, and by at most 4. The forces leave out the grid's response. Adding it, on a finer grid, moved 34 structures' free energies by 0.3 kJ/mol on average (0.4% of a typical barrier), and by at most 3.", "separate_reactants": {"about": "The zero of every level is the cluster alone at 1 mol/L, and the etchant together with its waters at 1 mol/L, each in the continuum. That leaves out the coming together of HF and H₂O₂ from a dilute bath, whose free energy is +10 kJ/mol by ωB97M-V at 1 mol/L, from three waters round each.", "cluster": {"centre": "Ge2", "centre's_charge": 1.05, "centre's_neighbours": [{"atoms": "Ge2–Ge4", "group": "GeH₃, which leaves", "length_ang": 2.439, "bond_order": 0.94, "charge": 0.25}, {"atoms": "Ge2–O1", "group": "OH", "length_ang": 1.823, "bond_order": 0.74, "charge": -0.89, "hydrogen_bonds_accepted": 0, "angle_from_the_leaving_atom": 111}, {"atoms": "Ge2–O3", "group": "OH", "length_ang": 1.823, "bond_order": 0.74, "charge": -0.89, "hydrogen_bonds_accepted": 0, "angle_from_the_leaving_atom": 111}, {"atoms": "Ge2–H6", "group": "H", "length_ang": 1.534, "bond_order": 0.93, "charge": -0.1, "angle_from_the_leaving_atom": 121}], "highest_filled_eV": -9.793, "lowest_empty_eV": 1.009}, "etchant_with_its_waters": {"molecules": "H₂O₂ + HF + 3 H₂O", "highest_filled_eV": -10.851}}, "mechanism": "oxidation in several steps", "lowest_path_found": [{"point": "the reactants' complex", "molecules": "Ge₂H₆O₂ + H₂O₂ + HF + 3 H₂O", "free_energy_at_25_C_kJ_per_mol": {"ωB97M-V": 19.8, "PBE0-D3(BJ)": 16.3, "r²SCAN-D4": 17.1, "LC-ωPBE-D3(BJ)": 20.2, "ωB97M-V in C-PCM": 18.8}, "energy_without_thermal_terms_by_ωB97M-V_kJ_per_mol": -39.2, "centre": "Ge2", "centre's_charge": 1.02, "centre's_neighbours": [{"atoms": "Ge2–Ge4", "group": "GeH₃, which leaves", "length_ang": 2.433, "bond_order": 0.95, "charge": 0.29}, {"atoms": "Ge2–O1", "group": "OH", "length_ang": 1.819, "bond_order": 0.76, "charge": -0.84, "hydrogen_bonds_accepted": 1, "angle_from_the_leaving_atom": 112}, {"atoms": "Ge2–O3", "group": "OH", "length_ang": 1.848, "bond_order": 0.68, "charge": -0.79, "hydrogen_bonds_accepted": 2, "angle_from_the_leaving_atom": 105}, {"atoms": "Ge2–H12", "group": "H", "length_ang": 1.535, "bond_order": 0.92, "charge": -0.09, "angle_from_the_leaving_atom": 123}]}, {"point": "saddle 1", "what": "Between the two ends of its descents, Ge2–O5 forms and H17 moves from O6 to O1.", "unstable_mode_per_cm": "113i", "that_mode_mostly_changes": ["Ge2–O5"], "free_energy_at_25_C_kJ_per_mol": {"ωB97M-V": 112.2, "PBE0-D3(BJ)": 105.3, "r²SCAN-D4": 91.7, "LC-ωPBE-D3(BJ)": 115.2, "ωB97M-V in C-PCM": 116.2}, "energy_without_thermal_terms_by_ωB97M-V_kJ_per_mol": 50.5, "centre": "Ge2", "centre's_charge": 1.0, "centre's_neighbours": [{"atoms": "Ge2–Ge4", "group": "GeH₃, which leaves", "length_ang": 2.433, "bond_order": 0.94, "charge": 0.34}, {"atoms": "Ge2–O1", "group": "OH₂", "length_ang": 1.903, "bond_order": 0.6, "charge": -0.68, "hydrogen_bonds_accepted": 0, "angle_from_the_leaving_atom": 119}, {"atoms": "Ge2–O3", "group": "OH₂", "length_ang": 1.877, "bond_order": 0.64, "charge": -0.71, "hydrogen_bonds_accepted": 0, "angle_from_the_leaving_atom": 117}, {"atoms": "Ge2–O5", "group": "O(O)", "length_ang": 2.52, "bond_order": 0.17, "charge": -0.6, "hydrogen_bonds_accepted": 1, "angle_from_the_leaving_atom": 75}, {"atoms": "Ge2–H12", "group": "H", "length_ang": 1.549, "bond_order": 0.89, "charge": -0.12, "angle_from_the_leaving_atom": 118}], "other_changing_bonds": [{"atoms": "O1–H17", "length_ang": 1.036, "bond_order": 0.63}, {"atoms": "O6–H17", "length_ang": 1.498, "bond_order": 0.2}]}, {"point": "intermediate 1", "what": "an adduct", "molecules": "Ge₂H₉O₄⁺ + F⁻ + 3 H₂O", "free_energy_at_25_C_kJ_per_mol": {"ωB97M-V": 40.6, "PBE0-D3(BJ)": 43.8, "r²SCAN-D4": 36.9, "LC-ωPBE-D3(BJ)": 45.3, "ωB97M-V in C-PCM": 49.1}, "energy_without_thermal_terms_by_ωB97M-V_kJ_per_mol": -15.9, "centre": "Ge2", "centre's_charge": 0.98, "centre's_neighbours": [{"atoms": "Ge2–Ge4", "group": "GeH₃, which leaves", "length_ang": 2.438, "bond_order": 0.95, "charge": 0.31}, {"atoms": "Ge2–O1", "group": "OH₂", "length_ang": 2.305, "bond_order": 0.24, "charge": -0.73, "hydrogen_bonds_accepted": 0, "angle_from_the_leaving_atom": 90}, {"atoms": "Ge2–O3", "group": "OH₂", "length_ang": 2.029, "bond_order": 0.45, "charge": -0.71, "hydrogen_bonds_accepted": 0, "angle_from_the_leaving_atom": 98}, {"atoms": "Ge2–O5", "group": "O(O)", "length_ang": 1.844, "bond_order": 0.71, "charge": -0.52, "hydrogen_bonds_accepted": 0, "angle_from_the_leaving_atom": 112}, {"atoms": "Ge2–H12", "group": "H", "length_ang": 1.525, "bond_order": 0.93, "charge": -0.07, "angle_from_the_leaving_atom": 134}]}, {"point": "saddle 2", "what": "Between the two ends of its descents, Ge2–F7 forms.", "unstable_mode_per_cm": "121i", "that_mode_mostly_changes": ["Ge2–F7"], "free_energy_at_25_C_kJ_per_mol": {"ωB97M-V": 88.6, "PBE0-D3(BJ)": 95.1, "r²SCAN-D4": 77.5, "LC-ωPBE-D3(BJ)": 100.1, "ωB97M-V in C-PCM": 80.0}, "energy_without_thermal_terms_by_ωB97M-V_kJ_per_mol": 21.0, "centre": "Ge2", "centre's_charge": 1.0, "centre's_neighbours": [{"atoms": "Ge2–Ge4", "group": "GeH₃, which leaves", "length_ang": 2.45, "bond_order": 0.91, "charge": 0.25}, {"atoms": "Ge2–O1", "group": "OH₂", "length_ang": 2.049, "bond_order": 0.43, "charge": -0.69, "hydrogen_bonds_accepted": 0, "angle_from_the_leaving_atom": 100}, {"atoms": "Ge2–O3", "group": "OH₂", "length_ang": 2.165, "bond_order": 0.33, "charge": -0.69, "hydrogen_bonds_accepted": 0, "angle_from_the_leaving_atom": 94}, {"atoms": "Ge2–O5", "group": "O(O)", "length_ang": 1.9, "bond_order": 0.63, "charge": -0.5, "hydrogen_bonds_accepted": 1, "angle_from_the_leaving_atom": 92}, {"atoms": "Ge2–F7", "group": "F", "length_ang": 2.351, "bond_order": 0.18, "charge": -0.66, "hydrogen_bonds_accepted": 2, "angle_from_the_leaving_atom": 168}, {"atoms": "Ge2–H12", "group": "H", "length_ang": 1.533, "bond_order": 0.88, "charge": -0.1, "angle_from_the_leaving_atom": 116}]}, {"point": "intermediate 2", "what": "an adduct", "molecules": "Ge₂H₉O₄F + 3 H₂O", "free_energy_at_25_C_kJ_per_mol": {"ωB97M-V": 72.9, "PBE0-D3(BJ)": 79.1, "r²SCAN-D4": 60.5, "LC-ωPBE-D3(BJ)": 85.6, "ωB97M-V in C-PCM": 62.3}, "energy_without_thermal_terms_by_ωB97M-V_kJ_per_mol": 9.3, "centre": "Ge2", "centre's_charge": 1.08, "centre's_neighbours": [{"atoms": "Ge2–Ge4", "group": "GeH₃, which leaves", "length_ang": 2.481, "bond_order": 0.86, "charge": 0.2}, {"atoms": "Ge2–O1", "group": "OH₂", "length_ang": 2.123, "bond_order": 0.35, "charge": -0.69, "hydrogen_bonds_accepted": 0, "angle_from_the_leaving_atom": 94}, {"atoms": "Ge2–O3", "group": "OH₂", "length_ang": 2.092, "bond_order": 0.38, "charge": -0.69, "hydrogen_bonds_accepted": 0, "angle_from_the_leaving_atom": 95}, {"atoms": "Ge2–O5", "group": "O(O)", "length_ang": 1.953, "bond_order": 0.52, "charge": -0.51, "hydrogen_bonds_accepted": 1, "angle_from_the_leaving_atom": 85}, {"atoms": "Ge2–F7", "group": "F", "length_ang": 1.933, "bond_order": 0.41, "charge": -0.63, "hydrogen_bonds_accepted": 1, "angle_from_the_leaving_atom": 167}, {"atoms": "Ge2–H12", "group": "H", "length_ang": 1.557, "bond_order": 0.84, "charge": -0.15, "angle_from_the_leaving_atom": 106}]}, {"point": "saddle 3", "what": "Between the two ends of its descents, Ge4–O5 forms, Ge2–Ge4 breaks, O5–O6 breaks, H17 moves from O1 to O8 and H21 moves from O8 to O6.", "unstable_mode_per_cm": "460i", "that_mode_mostly_changes": ["O5–O6", "Ge4–O5"], "free_energy_at_25_C_kJ_per_mol": {"ωB97M-V": 116.0, "PBE0-D3(BJ)": 109.8, "r²SCAN-D4": 65.7, "LC-ωPBE-D3(BJ)": 146.6, "ωB97M-V in C-PCM": 101.1}, "energy_without_thermal_terms_by_ωB97M-V_kJ_per_mol": 61.7, "centre": "Ge2", "centre's_charge": 1.19, "centre's_neighbours": [{"atoms": "Ge2–Ge4", "group": "GeH₃(O), which leaves", "length_ang": 2.573, "bond_order": 0.65, "charge": 0.24}, {"atoms": "Ge2–O1", "group": "OH₂", "length_ang": 2.155, "bond_order": 0.32, "charge": -0.7, "hydrogen_bonds_accepted": 0, "angle_from_the_leaving_atom": 91}, {"atoms": "Ge2–O3", "group": "OH₂", "length_ang": 2.046, "bond_order": 0.4, "charge": -0.7, "hydrogen_bonds_accepted": 0, "angle_from_the_leaving_atom": 94}, {"atoms": "Ge2–O5", "group": "O(Ge)(O)", "length_ang": 1.877, "bond_order": 0.6, "charge": -0.55, "hydrogen_bonds_accepted": 0, "angle_from_the_leaving_atom": 66}, {"atoms": "Ge2–F7", "group": "F", "length_ang": 1.842, "bond_order": 0.51, "charge": -0.64, "hydrogen_bonds_accepted": 0, "angle_from_the_leaving_atom": 160}, {"atoms": "Ge2–H12", "group": "H", "length_ang": 1.551, "bond_order": 0.83, "charge": -0.15, "angle_from_the_leaving_atom": 104}], "other_changing_bonds": [{"atoms": "Ge4–O5", "length_ang": 2.501, "bond_order": 0.23}, {"atoms": "O5–O6", "length_ang": 1.688, "bond_order": 0.73}]}, {"point": "the products' complex", "molecules": "Ge₂H₆O₃ + HF + 4 H₂O", "free_energy_at_25_C_kJ_per_mol": {"ωB97M-V": -363.4, "PBE0-D3(BJ)": -354.7, "r²SCAN-D4": -364.1, "LC-ωPBE-D3(BJ)": -363.8, "ωB97M-V in C-PCM": -362.8}, "energy_without_thermal_terms_by_ωB97M-V_kJ_per_mol": -423.1, "centre": "Ge2", "centre's_charge": 1.49, "centre's_neighbours": [{"atoms": "Ge2–Ge4", "group": "GeH₃(O), which leaves", "length_ang": 3.26, "bond_order": 0, "charge": 0.83}, {"atoms": "Ge2–O1", "group": "OH", "length_ang": 1.797, "bond_order": 0.74, "charge": -0.86, "hydrogen_bonds_accepted": 1}, {"atoms": "Ge2–O3", "group": "OH", "length_ang": 1.779, "bond_order": 0.81, "charge": -0.89, "hydrogen_bonds_accepted": 0}, {"atoms": "Ge2–O5", "group": "O(Ge)", "length_ang": 1.788, "bond_order": 0.74, "charge": -0.92, "hydrogen_bonds_accepted": 1}, {"atoms": "Ge2–H12", "group": "H", "length_ang": 1.524, "bond_order": 0.88, "charge": -0.1}]}], "barrier": {"at_25_C_kJ_per_mol": {"ωB97M-V": 116.0, "PBE0-D3(BJ)": 109.8, "r²SCAN-D4": 91.7, "LC-ωPBE-D3(BJ)": 146.6, "ωB97M-V in C-PCM": 117.1}, "range_over_the_methods_kJ_per_mol": 54.9, "that_range_as_percent_of_ωB97M-V's_barrier": 47, "by_ωB97M-V_it_runs": "from the separate reactants to saddle 3", "its_parts_by_ωB97M-V_kJ_per_mol": {"energy_in_a_vacuum": 21.6, "the_continuum": 40.1, "zero_point_energy": 2.9, "thermal_enthalpy": 2.4, "minus_T_times_entropy": 49.1}, "the_same_rise_by_the_structures'_B3LYP-D4_kJ_per_mol": 102.1}, "rates": [{"celsius": 25, "barrier_by_ωB97M-V_kJ_per_mol": 116.0, "log10_of_the_rate_per_second_with_1_mol_per_L_of_etchant_with_its_parts_together": {"ωB97M-V": -7.5, "PBE0-D3(BJ)": -6.4, "r²SCAN-D4": -3.3, "LC-ωPBE-D3(BJ)": -12.9, "ωB97M-V in C-PCM": -7.7}}, {"celsius": 80, "barrier_by_ωB97M-V_kJ_per_mol": 125.6, "log10_of_the_rate_per_second_with_1_mol_per_L_of_etchant_with_its_parts_together": {"ωB97M-V": -5.7, "PBE0-D3(BJ)": -4.8, "r²SCAN-D4": -2.5, "LC-ωPBE-D3(BJ)": -10.2, "ωB97M-V in C-PCM": -6.1}}], "another_path": {"mechanism": "oxidation in several steps", "points": ["the reactants' complex", "saddle 1", "intermediate 1", {"point": "saddle 4", "what": "Between the two ends of its descents, Ge4–O5 forms, Ge2–Ge4 breaks, O5–O6 breaks, H17 moves from O10 to O6, H19 moves from O1 to F7 and H24 moves from O3 to O10.", "unstable_mode_per_cm": "495i", "that_mode_mostly_changes": ["O5–O6", "Ge4–O5"], "free_energy_at_25_C_kJ_per_mol": {"ωB97M-V": 127.0, "PBE0-D3(BJ)": 110.9, "r²SCAN-D4": 77.1, "LC-ωPBE-D3(BJ)": 146.9, "ωB97M-V in C-PCM": 119.9}, "energy_without_thermal_terms_by_ωB97M-V_kJ_per_mol": 81.9, "centre": "Ge2", "centre's_charge": 1.12, "centre's_neighbours": [{"atoms": "Ge2–Ge4", "group": "GeH₃(O), which leaves", "length_ang": 2.552, "bond_order": 0.7, "charge": 0.33}, {"atoms": "Ge2–O1", "group": "OH₂", "length_ang": 2.021, "bond_order": 0.43, "charge": -0.75, "hydrogen_bonds_accepted": 0, "angle_from_the_leaving_atom": 91}, {"atoms": "Ge2–O3", "group": "OH", "length_ang": 1.815, "bond_order": 0.73, "charge": -0.85, "hydrogen_bonds_accepted": 1, "angle_from_the_leaving_atom": 116}, {"atoms": "Ge2–O5", "group": "O(Ge)(O)", "length_ang": 1.917, "bond_order": 0.57, "charge": -0.52, "hydrogen_bonds_accepted": 0, "angle_from_the_leaving_atom": 66}, {"atoms": "Ge2–H12", "group": "H", "length_ang": 1.533, "bond_order": 0.89, "charge": -0.11, "angle_from_the_leaving_atom": 130}], "other_changing_bonds": [{"atoms": "O1–H19", "length_ang": 1.13, "bond_order": 0.51}, {"atoms": "Ge4–O5", "length_ang": 2.492, "bond_order": 0.21}, {"atoms": "O5–O6", "length_ang": 1.683, "bond_order": 0.69}, {"atoms": "O6–H17", "length_ang": 1.03, "bond_order": 0.65}, {"atoms": "F7–H19", "length_ang": 1.231, "bond_order": 0.33}, {"atoms": "O10–H17", "length_ang": 1.538, "bond_order": 0.19}], "other_imaginary_modes_counted_as_real_per_cm": ["30i"]}, "the products' complex"], "barrier_at_25_C_kJ_per_mol": {"ωB97M-V": 127.0, "PBE0-D3(BJ)": 110.9, "r²SCAN-D4": 91.7, "LC-ωPBE-D3(BJ)": 146.9, "ωB97M-V in C-PCM": 120.8}}, "other_minima": [{"point": "intermediate 3", "what": "an adduct", "molecules": "Ge₂H₇O₂F + H₂O₂ + 3 H₂O", "free_energy_at_25_C_kJ_per_mol": {"ωB97M-V": 5.9, "PBE0-D3(BJ)": 11.2, "r²SCAN-D4": 7.1, "LC-ωPBE-D3(BJ)": 12.1, "ωB97M-V in C-PCM": -0.9}, "energy_without_thermal_terms_by_ωB97M-V_kJ_per_mol": -58.4, "centre": "Ge2", "centre's_charge": 1.07, "centre's_neighbours": [{"atoms": "Ge2–Ge4", "group": "GeH₃, which leaves", "length_ang": 2.432, "bond_order": 0.94, "charge": 0.28}, {"atoms": "Ge2–O1", "group": "OH₂", "length_ang": 2.278, "bond_order": 0.26, "charge": -0.74, "hydrogen_bonds_accepted": 0, "angle_from_the_leaving_atom": 85}, {"atoms": "Ge2–O3", "group": "OH", "length_ang": 1.845, "bond_order": 0.67, "charge": -0.8, "hydrogen_bonds_accepted": 2, "angle_from_the_leaving_atom": 115}, {"atoms": "Ge2–F7", "group": "F", "length_ang": 1.87, "bond_order": 0.49, "charge": -0.66, "hydrogen_bonds_accepted": 0, "angle_from_the_leaving_atom": 100}, {"atoms": "Ge2–H12", "group": "H", "length_ang": 1.532, "bond_order": 0.9, "charge": -0.1, "angle_from_the_leaving_atom": 129}]}], "net_reaction": {"about": "That bond's reaction with the neutral reagent, between separate molecules in the continuum with no explicit water, each at 1 mol/L but for water, which is pure. The path's own products may differ from these, as by taking up water. Against eight measured equilibria, ωB97M-V's net reactions are 28 kJ/mol (109%) too favourable for the four in which HF replaces a borate's OH, and 6 (47%) off on average for the rest.", "smiles": "OO + [OH][GeH]([OH])[GeH3] >> O + [OH][GeH]([OH])[O][GeH3]", "free_energy_at_25_C_kJ_per_mol": {"ωB97M-V": -373.8, "PBE0-D3(BJ)": -357.1, "r²SCAN-D4": -367.5, "LC-ωPBE-D3(BJ)": -372.7, "CCSD(T)": -381.3, "ωB97M-V in C-PCM": -374.1}, "energy_without_thermal_terms_by_ωB97M-V_kJ_per_mol": -387.8}, "other_saddles_or_held_points": {"about": "These are the structures' own B3LYP-D4 energies, with no thermal terms, above the reactants' complex. None is on the paths above.", "list": [{"between": ["the reactants' complex", "an adduct"], "is_a_saddle": true, "energy_kJ_per_mol": 46.9, "changing_bonds_ang": ["O–H 1.07", "Ge–O 2.03", "O–H 1.29", "F–H 1.35", "O–H 1.14", "O–H 1.04", "O–H 1.50"]}, {"between": ["the reactants' complex", "intermediate 3"], "is_a_saddle": true, "energy_kJ_per_mol": 56.1, "changing_bonds_ang": ["O–H 1.14", "Ge–F 2.66", "F–H 1.34", "O–H 1.29", "O–H 1.07"]}, {"between": ["the products' complex", "an adduct"], "is_a_saddle": true, "energy_kJ_per_mol": 108.0, "changing_bonds_ang": ["Ge–Ge 2.55", "Ge–O 1.95", "Ge–O 2.54", "O–O 1.69"]}]}, "starts_in_the_search": 7572, "series": ["Ge–GeH₃, with H or OH on the centre, in which what changes is the number of OH groups on the centre", "GeH(OH)₂–GeH₃ with each etchant"], "structures_ang": {"the separate cluster": ["O -1.047 -1.792 -0.688", "Ge -0.960 -0.060 -0.128", "O -1.459 -0.061 1.626", "Ge 1.295 0.834 -0.391", "H -0.234 -2.281 -0.481", "H -2.161 0.590 -0.828", "H -0.713 -0.266 2.212", "H 1.329 2.286 0.114", "H 2.259 -0.032 0.440", "H 1.692 0.783 -1.876"], "the reactants' complex": ["O -0.035 -1.551 -0.914", "Ge -1.450 -0.818 -0.037", "O -0.964 0.943 0.239", "Ge -1.747 -1.753 2.189", "O 2.360 0.362 -2.100", "O 1.040 0.169 -2.649", "F -1.855 2.203 2.144", "O 2.005 -1.713 0.907", "O 1.782 1.013 0.476", "O -0.655 2.258 -2.068", "H 0.714 -1.728 -0.288", "H -2.561 -0.803 -1.097", "H -0.969 1.480 -0.605", "H -3.096 -1.275 2.749", "H -0.592 -1.253 3.070", "H -1.723 -3.286 2.086", "H 2.183 0.706 -1.183", "H 0.641 -0.538 -2.058", "H -1.505 1.688 1.366", "H 2.090 -0.733 0.877", "H 2.838 -2.050 0.543", "H 0.797 1.078 0.498", "H 2.121 1.798 0.932", "H -1.401 2.224 -2.686", "H -0.018 1.576 -2.391"], "saddle 1": ["O -0.941 1.068 1.171", "Ge 0.786 0.278 1.290", "O 1.453 0.096 -0.455", "Ge 1.122 -1.593 2.808", "O -0.798 -1.507 0.483", "O -1.998 -0.839 -0.029", "F 0.616 1.665 -2.025", "O 0.798 -2.247 -1.372", "O -0.838 3.105 -0.366", "O -1.387 -0.064 -2.543", "H -0.928 1.945 0.625", "H 1.501 1.617 1.600", "H 1.303 -0.823 -0.865", "H -0.121 -1.680 3.702", "H 1.311 -2.861 1.968", "H 2.378 -1.291 3.644", "H -1.574 0.407 0.686", "H -0.685 0.621 -2.433", "H -1.778 -0.615 -0.978", "H 1.349 -2.965 -1.026", "H 0.061 -2.105 -0.680", "H -0.259 2.687 -1.056", "H 1.092 0.851 -1.191", "H -0.328 3.849 -0.010", "H -2.135 0.402 -2.947"], "intermediate 1": ["O 0.206 1.662 -2.573", "Ge 0.283 -0.234 -1.264", "O 0.627 -1.870 -0.114", "Ge -2.152 -0.236 -1.146", "O 1.023 0.902 -0.014", "O 2.475 0.830 -0.058", "F 2.711 -1.410 1.188", "O 1.250 -1.112 3.344", "O -1.351 3.481 -1.325", "O -0.956 -1.979 2.002", "H -0.186 1.495 -3.445", "H 1.284 -0.698 -2.316", "H -0.050 -1.954 0.628", "H -2.688 0.159 -2.528", "H -2.549 0.805 -0.088", "H -2.621 -1.640 -0.740", "H 1.519 -1.772 0.383", "H 2.663 0.006 0.488", "H -0.363 2.362 -2.151", "H 1.575 -1.702 4.040", "H 1.876 -1.235 2.579", "H -0.828 4.079 -0.767", "H -1.897 2.978 -0.698", "H -1.614 -1.268 1.970", "H -0.238 -1.648 2.603"], "saddle 2": ["O 0.103 1.189 1.549", "Ge 0.854 -0.213 0.257", "O 1.595 -1.293 -1.468", "Ge 0.935 -2.154 1.749", "O -0.908 -0.652 -0.306", "O -1.701 0.334 -1.023", "F 0.476 1.379 -1.433", "O -0.570 -2.756 -2.030", "O 0.647 3.406 0.191", "O -2.542 1.218 1.419", "H 0.346 2.101 1.210", "H 2.143 0.610 0.150", "H 0.899 -1.907 -1.836", "H 0.048 -1.905 2.983", "H 0.448 -3.422 1.024", "H 2.390 -2.371 2.212", "H -0.900 1.193 1.617", "H -2.452 1.015 0.457", "H -0.965 0.924 -1.379", "H -0.992 -2.593 -2.888", "H -0.942 -2.074 -1.422", "H 1.553 3.745 0.248", "H 1.789 -0.653 -2.174", "H 0.650 2.762 -0.566", "H -2.904 2.116 1.461"], "intermediate 2": ["O -0.272 2.066 1.683", "Ge 0.874 0.967 0.274", "O 1.924 0.123 -1.327", "Ge 1.208 -0.975 1.781", "O -0.798 0.084 -0.211", "O -1.735 0.757 -1.113", "F 0.320 2.234 -1.077", "O -1.026 -2.526 -0.827", "O 1.413 -2.353 -1.979", "O -2.835 2.052 1.032", "H 0.008 2.994 1.751", "H 2.059 1.936 0.563", "H 1.705 -0.830 -1.600", "H -0.101 -1.528 2.384", "H 1.938 -2.144 1.084", "H 2.100 -0.505 2.956", "H -1.264 2.079 1.505", "H -3.367 1.448 1.573", "H -1.163 1.491 -1.442", "H -0.977 -1.573 -0.547", "H -1.012 -3.030 0.001", "H 1.315 -2.473 -2.936", "H 1.829 0.671 -2.123", "H 0.511 -2.526 -1.597", "H -2.655 1.562 0.193"], "saddle 3": ["O -0.693 1.675 1.809", "Ge 0.487 0.541 0.406", "O 1.463 -0.469 -1.081", "Ge 1.305 -1.030 2.273", "O -0.648 -0.921 0.714", "O -2.073 -1.209 -0.144", "F -0.601 1.274 -0.887", "O -3.137 0.745 1.426", "O 2.571 1.196 -2.847", "O -0.425 -1.965 -2.178", "H -0.660 2.630 1.635", "H 1.531 1.688 0.402", "H 0.812 -1.057 -1.573", "H 0.412 -1.113 3.528", "H 1.684 -2.460 1.834", "H 2.627 -0.329 2.707", "H -1.659 1.405 1.713", "H -1.125 -1.713 -1.521", "H -2.316 -2.041 0.299", "H -3.716 1.334 0.918", "H -2.867 0.030 0.793", "H 2.348 2.112 -2.617", "H 1.880 0.143 -1.753", "H 3.542 1.167 -2.826", "H -0.742 -1.633 -3.031"], "the products' complex": ["O -1.349 -0.304 -1.542", "Ge -2.113 0.166 0.015", "O -2.294 1.936 -0.007", "Ge -0.971 -1.717 2.419", "O -0.954 -0.264 1.306", "O 0.626 -2.132 -1.253", "F -0.054 3.278 -0.892", "O 0.550 1.464 -2.314", "O 2.381 -0.018 -0.968", "O 1.470 0.984 1.354", "H -0.698 -1.049 -1.423", "H -3.486 -0.460 0.230", "H -1.481 2.422 -0.272", "H -2.443 -2.067 2.684", "H -0.229 -1.233 3.670", "H -0.226 -2.849 1.694", "H 0.576 0.558 1.362", "H 0.547 -2.577 -0.394", "H 0.255 2.498 -1.530", "H 1.331 0.994 -1.923", "H -0.202 0.835 -2.143", "H 1.347 -1.469 -1.129", "H 3.346 -0.033 -1.056", "H 2.180 0.343 -0.062", "H 1.893 0.694 2.176"], "saddle 4": ["O 2.119 0.706 1.723", "Ge 0.852 0.401 0.179", "O -0.637 0.228 1.202", "Ge 2.048 -1.762 -0.458", "O 0.140 -0.451 -1.384", "O -1.146 0.129 -2.300", "F 1.731 2.615 3.057", "O -0.842 2.146 3.150", "O -1.449 -1.910 -3.891", "O -2.795 -0.013 -0.350", "H 2.228 -0.062 2.308", "H 1.083 1.833 -0.317", "H -0.700 0.900 1.929", "H 1.141 -2.995 -0.572", "H 2.908 -1.583 -1.718", "H 2.976 -1.946 0.766", "H -1.891 0.077 -1.590", "H -1.270 -0.662 -2.926", "H 1.943 1.618 2.367", "H 0.121 2.387 3.207", "H -1.063 1.777 4.018", "H -0.829 -2.620 -3.655", "H -1.231 -1.687 -4.811", "H -2.073 0.104 0.330", "H -3.365 0.767 -0.265"], "intermediate 3": ["O -0.301 -0.961 -0.883", "Ge 1.477 -1.348 0.487", "O 0.951 0.248 1.249", "Ge 0.228 -3.300 1.223", "O -2.244 0.263 0.630", "O -1.653 0.383 1.940", "F 2.966 -1.480 1.611", "O -1.988 2.744 -0.274", "O 0.691 2.393 -0.502", "O 0.546 0.815 -2.826", "H -2.184 3.427 0.385", "H 2.269 -1.144 -0.809", "H 1.532 0.454 2.000", "H 0.894 -3.898 2.475", "H -1.210 -2.865 1.543", "H 0.216 -4.340 0.088", "H -0.049 -0.333 -1.602", "H -0.677 0.324 1.744", "H -2.238 1.212 0.299", "H -0.075 1.074 -3.525", "H -0.996 2.718 -0.343", "H -1.051 -0.536 -0.396", "H 0.713 1.937 -1.370", "H 1.354 0.545 -3.291", "H 0.827 1.665 0.147"]}, "run_times": ["search by a learned potential (OrbMol-v2) plus a model of solvation (25 atoms): 527 s on 32 vCPUs (AMD EPYC).", "convergence of saddles, with the descents to their ends, by B3LYP-D4 in C-PCM water, in PySCF, 12 runs (25 atoms): 71 to 1,732 s each on 8 vCPUs (AMD EPYC, Intel Xeon).", "relaxation of the lowest candidates by B3LYP-D4 in C-PCM water, in PySCF, 6 runs (25 atoms): 320 to 529 s each on 8 vCPUs (Intel Xeon).", "vibrations by B3LYP-D4 in C-PCM water, in PySCF, 10 runs (25 atoms): 775 to 1,193 s each on 16 vCPUs (AMD EPYC, Intel Xeon).", "def2-TZVPD single points in PySCF, in four functionals in SMD water, and in ωB97M-V also in C-PCM and a vacuum, 15 runs (3 to 25 atoms): 18 to 1,240 s each on 4 vCPUs (AMD EPYC, Intel Xeon).", "search by a learned potential (OrbMol-v2) plus a model of solvation, 3 runs (3 to 10 atoms): 10 to 240 s each on 4 vCPUs (AMD EPYC).", "relaxation of the lowest candidates by B3LYP-D4 in C-PCM water, in PySCF, 5 runs (3 to 15 atoms): 17 to 349 s each on 4 vCPUs (AMD EPYC, Intel Xeon).", "vibrations by B3LYP-D4 in C-PCM water, in PySCF, 5 runs (3 to 15 atoms): 7 to 336 s each on 4 vCPUs (AMD EPYC).", "search by a learned potential (OrbMol-v2) plus a model of solvation, 2 runs (11 to 15 atoms): 72 to 381 s each on 16 vCPUs (AMD EPYC)."]}